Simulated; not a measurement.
{"formula": "Rb3K3PuI8", "space_group": "R-3m", "property": "relaxed structure and formation energy", "method": {"name": "r²SCAN+U (U = 1 eV on Pu)", "program": "dft", "known_error": "On 18 oxides and halides of Np and Pu in our tests, each left out of the fit of its elements' energies, it missed measured formation enthalpies by 0.04 eV per atom on average, but, partly against estimated enthalpies, it put some halides 0.05 to 0.27 too low."}, "notes": ["A learned potential took the relaxation's first steps, and DFT finished it. No distortion of lower symmetry was looked for, except any that an order of spins or orbitals brings, so the crystal may be unstable against one.", "The values with spin–orbit coupling rest on a further run, with no atom moved and the spins started along c. All the others leave it out.", "The hull is built from a list of measured and predicted phases of these elements, in the same method. Most of those were relaxed by a learned potential and then loosely by DFT, which in a few left the potential's cell as it was.", "The energies of the metals with a U, and of O₂, F₂ and Cl₂, each have a shift that is fitted to measured formation enthalpies.", "The density takes Pu's mass number as 244.", "A label such as I1 counts that element's sites, in the structure's order.", "The formation energy is relative to bcc Rb, bcc K, Pu's fitted energy and solid I₂.", "Our list of phases has no other structure of this formula, so none was compared.", "In our tests, r²SCAN+U put plutonium's dihalides, Pu₂Cl₅ and Pu₂Br₅ 40 to 110 meV per atom below mixtures of the metal and the trihalide. That is doubtful, since a study of the phase diagram of Pu and PuCl₃ found no lower chloride (Los Alamos report LADC-5728).", "The moments on plutonium are the spins alone, without the orbital moment, which opposes the spin and is usually as large or larger. The real moments on plutonium, and their order, may be quite different, or they may vanish. With five 5f electrons plutonium's real moment is about 1 μB at most, and with six it is zero, so a larger spin here doesn't mean a larger real moment.", "Plutonium has no stable isotope, so this crystal is radioactive.", "Its two gaps alone don't show whether spin–orbit coupling has inverted the bands.", "The formation energy isn't corrected for spin–orbit coupling.", "In our tests on NpO₂ and PuO₂, the gap in r²SCAN+U was 0.9 to 1.4 eV too narrow (against the measured gaps in McCleskey et al., J. Appl. Phys. 113, 013515, 2013).", "With spin–orbit coupling a gap in r²SCAN+U is usually too narrow, unless the bands are inverted, so it needn't be nearer the real one than the gap without.", "r²SCAN+U can choose the wrong magnetic order, or give one to a crystal that really has none."], "caution": "Some of these results are doubtful; see the notes after them.", "structure": {"cell": {"a": 10.108, "c": 25.462}, "sites": [["Rb", "9d", 0.5, 0, 0.5], ["K", "9e", 0.5, 0, 0], ["Pu", "3a", 0, 0, 0], ["I", "6c", 0, 0, 0.2541], ["I", "18h", 0.1541, 0.8459, 0.0734]], "relaxed_in": "r²SCAN+U (U = 1 eV on Pu)", "before_relaxation": {"source": "a calculated one from the Alexandria database", "space_group": "R-3m", "cell": {"a": 10.215, "c": 25.595}, "sites": [["Rb", "9d", 0.5, 0, 0.5], ["K", "9e", 0.5, 0, 0], ["Pu", "3a", 0, 0, 0], ["I", "6c", 0, 0, 0.254], ["I", "18h", 0.1519, 0.8481, 0.0726]]}}, "values": {"formation_energy_eV_per_atom": -1.667, "energy_above_hull_meV_per_atom": 2, "band_gap_eV": 1.0, "gap_is_direct": true, "least_direct_gap_eV": 1.0, "density_g_per_cm3": 3.61, "volume_Å3_per_atom": 50.06, "magnetic_order": "ferromagnetic", "kind_of_order_is_decided_in_this_method": false, "net_moment_μB_per_formula_unit": 6.0, "band_gap_with_spin_orbit_eV": 0.6, "dimensions_of_bonding": 3, "is_polar": false, "nearest_neighbours_Å": {"Pu–I": 3.28, "K–I": 3.55, "Rb–I": 3.67}, "neighbours": {"Rb": "6 I (2 at 3.67 and 4 at 3.68 Å) [RbI₆ octahedron, angles 79 to 101°]", "K": "6 I (2 at 3.55 and 4 at 3.56 Å) [KI₆ octahedron, angles 81 to 99°]", "Pu": "6 I at 3.28 Å [PuI₆ octahedron]", "I1": "3 K at 3.55 Å and 3 Rb at 3.67 Å", "I2": "1 Pu at 3.28 Å, 2 K at 3.56 Å and 2 Rb at 3.68 Å"}, "lowest_mixture_of_other_formulas": [{"formula": "KI", "space_group": "Fm-3m", "share_of_atoms": 0.4, "formation_energy_eV_per_atom": -1.71, "structure_is_from": "the Materials Project"}, {"formula": "RbI", "space_group": "Fm-3m", "share_of_atoms": 0.4, "formation_energy_eV_per_atom": -1.728, "structure_is_from": "the Materials Project"}, {"formula": "PuI2", "space_group": "P6_3mc", "share_of_atoms": 0.2, "formation_energy_eV_per_atom": -1.474, "structure_is_by_analogy": true}], "energy_above_that_mixture_meV_per_atom": 2}, "notes_on_the_results": {"notes": ["The magnetic order is undecided, since the lowest states are too close to rank with confidence. The spins lie 10.1 Å or more apart and hardly couple, so they would be paramagnetic at all but the lowest temperatures.", "An order of the f orbitals strains the crystal by up to 0.2%, which is averaged out in the structure that is given.", "Occupations of the f shells' natural orbitals, out of 1 for each spin, with U = 1 eV on Pu: Pu, majority 1.00 × 4, 0.99 × 2, 0.02 and minority 0.01 × 3, 0.00 × 4. These 5f orbitals are found without spin–orbit coupling, which would mix them, so the real states are combinations of them.", "The electrons with a U may settle in several states, and this is the lowest that a search found in this cell. The orbitals with a U have less symmetry than the starting structure, and the atoms were free to follow.", "The band gap is direct, at Γ. Both edges of the gap belong to the majority spin."]}, "run_times": {"relaxation_and_ground_state": ["The learned potential PET-OMat, first guess at the structure, which DFT may not use (15 atoms): 7 s on 4 vCPUs (Intel Xeon).", "r²SCAN+U single point, 10 runs (spin-polarised): from 69 s (15 atoms, 2×2×2 k-mesh, light settings) to 2.9 min (15 atoms, 16 k-points) on 4 vCPUs (Intel Xeon), summing to 18 min.", "r²SCAN+U single point, 2 runs (30 atoms, 4 k-points, spin-polarised, light settings): 29 to 40 s each on 16 vCPUs (Intel Xeon).", "r²SCAN+U search for the lowest filling of the orbitals, 3 runs (15 atoms, 4 k-points, spin-polarised, light settings): 62 s to 14 min each on 4 vCPUs (Intel Xeon), summing to 23 min.", "r²SCAN+U relaxation, 5 runs (spin-polarised): from 91 s (15 atoms, 16 k-points, 7 steps) to 18 min (30 atoms, 30 k-points, 2 steps) on 16 vCPUs, summing to 34 min.", "r²SCAN+U single point with band energies, 3 runs (15 atoms, spin-polarised): from 39 s (2×2×2 k-mesh, bands at 10 k-points) to 3.0 min (60 k-points, bands at 24 k-points) on 16 vCPUs (Intel Xeon), summing to 5.3 min.", "r²SCAN+U+SOC single point with band energies (15 atoms, 2×2×2 k-mesh, bands at 10 k-points): 36 min on 16 vCPUs (Intel Xeon).", "r²SCAN+U+SOC single point with band energies (15 atoms, 2×2×2 k-mesh, with a search for the band edges over many further k-points): 28 min on 32 vCPUs (Intel Xeon).", "Together these used 38 vCPU-hours."]}}